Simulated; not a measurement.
{"formula": "ZnO", "space_group": "R3m", "property": "lattice thermal conductivity", "of": {"temperature_K": 600}, "method": {"name": "the phonons' Boltzmann equation with three-phonon, four-phonon and isotope scattering, and wave-like tunnelling between branches, on forces from r²SCAN", "program": "The DFT code, phono3py 4.13 and FourPhonon 1.3, with our own scripts for the force constants", "known_error": "In our tests near 300 K, some in PBEsol, crystals that were too anharmonic for this method or had imaginary modes came out at 0.3 to 4 times the measured value."}, "notes": ["An element's sites are numbered in the order in which the structure lists them.", "Wavevectors q are in the reciprocal axes of the conventional cell.", "The remaining notes are on the crystal's structure and ground state.", "The gap of an oxide of Zn, Cd, In or tetravalent Sn in r²SCAN is often half the real one."], "caution": "Some of these results are doubtful; see the notes after them.", "structure": {"cell": {"a": 3.226, "c": 31.421}, "sites": [["Zn", "3a", 0, 0, 0], ["Zn", "3a", 0, 0, 0.1666], ["Zn", "3a", 0, 0, 0.4167], ["Zn", "3a", 0, 0, 0.5832], ["O", "3a", 0, 0, 0.0629], ["O", "3a", 0, 0, 0.2294], ["O", "3a", 0, 0, 0.4795], ["O", "3a", 0, 0, 0.6461]], "relaxed_in": "r²SCAN", "starting_structure": "a calculated one from the Open Quantum Materials Database"}, "values": {"conductivity_W_per_m_K": null}, "ground_state": {"method": "r²SCAN", "program": "dft", "energy_above_hull_meV_per_atom": 0, "magnetic_order": "none"}, "notes_on_the_results": {"notes": ["The conductivity isn't settled, since in displacements as large as thermal motion's at 600 K the cubic forces are 30.8% of the harmonic ones, and we trust force constants of the lattice at rest only up to 30%. Its phonons' widths are on average 1.9% of their frequencies. The fitted force constants give no imaginary phonon.", "The solution itself came to 16.1 W/(m K), as a mean over directions. That and the figures below may be far off, and count as no values. In our tests, crystals that were too anharmonic mostly came out at 0.4 to 0.9 times their measured conductivities, but CuI at 4 times. The force constants were fitted to the forces in 170 randomly displaced supercells, with Born charges found by perturbation theory with r²SCAN.", "By direction, the solution came to 16.2 W/(m K) in the plane of a and b, and 15.9 along c.", "The heat capacity is 3.30 MJ/(m³ K). In displacements as large as classical thermal motion's, the cubic forces are 31% of the harmonic ones. The strongest bonds set that figure, which says little of a loosely held atom. Over all the modes, most of which carry little heat, the phonons' widths are on average 1.9% of their frequencies. Four-phonon collisions make 27% of the scattering of those that carry the heat.", "Half of the heat is carried by phonons below 78 cm⁻¹, and nine tenths below 171, in a spectrum that reaches 563 and whose widest gap runs from 265 to 384. Half is carried by free paths of over 38 nm, in modes that hold 2.2% of the heat capacity. Half is carried by phonons that are faster than 2.8 km/s, and half by those that live longer than 13 ps. These medians follow whichever modes still carry the heat, so more scattering can raise them.", "By frequency, in steps of 25 cm⁻¹ from zero, the shares of the heat are 7, 14, 28, 16, 13, 9, 5, 3 and 2%, with 4% above 225. By branch, counted from the lowest at each wavevector, the first 6 carry 15, 19, 20, 8, 7 and 4%, and the other 18 together 27%.", "These are the 8 modes with the largest shares of the heat on this mesh of 1,521 wavevectors, each with its number of equivalent wavevectors, its frequency, speed and lifetime, and their joint share: branch 3 at q = (1/13, 0, 0), ×6, 57 cm⁻¹, 6.1 km/s, 40 ps, 3.6%; branch 3 at q = (1/13, 0, 1/3), ×6, 57 cm⁻¹, 5.7 km/s, 42 ps, 2.9%; branch 3 at q = (0, 1/13, 1/3), ×6, 63 cm⁻¹, 6.1 km/s, 29 ps, 2.3%; branch 3 at q = (0, 0, 1/3), ×2, 23 cm⁻¹, 6.5 km/s, 220 ps, 2.2%; branch 5 at q = (0, 1/13, 2/3), ×6, 71 cm⁻¹, 5.9 km/s, 28 ps, 1.6%; branch 4 at q = (1/13, 0, 2/3), ×6, 65 cm⁻¹, 5.5 km/s, 31 ps, 1.5%; branch 2 at q = (1/13, 0, 0), ×6, 24 cm⁻¹, 2.6 km/s, 78 ps, 1.4%; branch 2 at q = (1/13, 0, 1/3), ×6, 28 cm⁻¹, 2.8 km/s, 79 ps, 1.3%. The modes nearest Γ also stand for the longer waves that the mesh misses, so their shares, and those of the lowest frequencies, depend on the mesh. The four-phonon rates are sampled at random, so the lifetime and share of a mode that is scattered mostly that way can be far off.", "It would be 42% higher without four-phonon scattering, 4% higher with one isotope of each element, and 1% lower by relaxation times, which treat every collision as resisting the flow. Tunnelling between modes gives 3% of it, or 0.42 W/(m K), which is left out of the shares of the heat above. Our own correction for the longest sound waves, which phono3py's mesh samples poorly, gives 6% of the conductivity. In grains of 100 nm, whose walls scatter every phonon, it is 10.6 W/(m K), or 66% as much. That includes 0.41 W/(m K) of tunnelling, which was calculated again with the walls' scattering added to the modes' widths. Of the heat in those grains, tunnelling aside, half is carried below 99 cm⁻¹ and nine tenths below 195, and the lowest three branches carry 42%. With tunnelling, the conductivity within such a grain is 10.8 W/(m K) along a, 10.8 along b and 10.2 along c.", "By the fitted force constants, the lowest optical mode at Γ is 67 cm⁻¹, moving the atoms mostly perpendicular to c, with 84% of its kinetic energy on Zn (46% on Zn1 and 37% on Zn2) and 16% on O; and the lowest mode of the waves that double the cell, at q = (0, 0, 3/2), is 38 cm⁻¹, moving the atoms mostly perpendicular to c, with 81% of its kinetic energy on Zn (39% on Zn2 and 23% on Zn3) and 19% on O. Under 40 cm⁻¹ the fit can be off by tens of cm⁻¹, and can hide a weak instability. A mode can be low because its atoms are heavy, so these shares needn't show which atom is held most loosely.", "A separate calculation of its harmonic spectrum, by frozen waves, found no imaginary mode at its own wavevectors."]}, "run_times": {"this_property": ["Drawing of randomly displaced supercells: 2 s on 4 vCPUs (AMD EPYC).", "r²SCAN single point, 142 runs: from 5 s (24 atoms, 18 k-points) to 24 s (32 atoms, 20 k-points) on 4 vCPUs (AMD EPYC), summing to 34 min.", "r²SCAN single point, 32 runs: from 5 s to 11 s (both of those: 40 atoms, 20 k-points) on 16 vCPUs (AMD EPYC), summing to 4.7 min.", "r²SCAN DFPT permittivity and Born charges with their ground state (8 atoms, 256 k-points, 1,024-point k-mesh for the density and further k-points of its own for the field's response): 60 s on 16 vCPUs (AMD EPYC).", "phono3py and FourPhonon, phonon Boltzmann transport with three-phonon scattering and randomly sampled four-phonon processes, after a fit of force constants to given forces (8 atoms, 1,521 three-phonon q-points): 2.5 min on 16 vCPUs (AMD EPYC).", "Together these used 4.5 vCPU-hours."]}}